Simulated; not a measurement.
{"formula": "RbSc5Se8", "space_group": "C2/m", "property": "spin–orbit splittings at the band edges", "method": {"name": "r²SCAN with spin–orbit coupling", "program": "dft", "known_error": "In our tests on 11 semiconductors with no atom heavier than tellurium, r²SCAN's split-off energies were typically 5% under the measured ones (in Carrier and Wei, arXiv:cond-mat/0403409), while its gaps are usually too narrow, and its spin splittings have had only one test against measurement (Sakano et al., arXiv:1205.3005)."}, "notes": ["The bands, and so the gap, were made self-consistent with spin–orbit coupling, with no atom moved.", "The crystal has an inversion, which with time reversal keeps every level twofold, so no band's spins are split.", "Coordinates of k are in the reciprocal axes of the conventional cell.", "The remaining notes are on the crystal's structure and ground state.", "The gap in r²SCAN+rVV10 is typically 20 to 30% too narrow, by our tests."], "structure": {"cell": {"a": 19.843, "b": 3.873, "c": 9.534, "beta": 104.23}, "sites": [["Rb", "2a", 0, 0, 0], ["Sc", "2d", 0, 0.5, 0.5], ["Sc", "4i", 0.156, 0, 0.4663], ["Sc", "4i", 0.2042, 0, 0.8441], ["Se", "4i", 0.0763, 0, 0.6577], ["Se", "4i", 0.2653, 0, 0.3452], ["Se", "4i", 0.3335, 0, 0.0037], ["Se", "4i", 0.4162, 0, 0.6858]], "relaxed_in": "r²SCAN+rVV10", "starting_structure": "a calculated one from the Alexandria database"}, "values": {"r²SCAN_gap_without_the_coupling_eV": 1.37, "r²SCAN_gap_with_the_coupling_eV": 1.26, "valence_top_at": "Γ", "conduction_bottom_at": "zone-boundary point k = (0.5, 0.5, −0.5)", "valence_split_off_energy_eV": 0.39, "valence_spin_splitting_meV": 0, "valence_spin_splitting_coefficient_α_eV_Å": 0, "conduction_spin_splitting_meV": 0, "conduction_spin_splitting_coefficient_α_eV_Å": 0}, "ground_state": {"method": "r²SCAN+rVV10", "program": "dft", "energy_above_hull_meV_per_atom": 0, "magnetic_order": "none"}, "notes_on_the_results": {"notes": ["Without the coupling, the valence edge at Γ has three levels within 154 meV. With it, the second pair of levels there lies 93 meV lower than the first, and the third 449 meV lower. That fits one threefold level which the crystal field has split, with a split-off energy of 387 meV, though the levels' orbitals weren't examined.", "Without the coupling, the conduction edge isn't a threefold level that lies clear of the other bands, so it gets no split-off energy."]}, "run_times": {"this_property": ["r²SCAN single point (14 atoms, 24 k-points): 9 s on 4 vCPUs (Intel Xeon).", "r²SCAN single point (14 atoms, 120 k-points): 8 s on 16 vCPUs (Intel Xeon).", "r²SCAN single point with band energies (14 atoms, 24 k-points, bands at 60 k-points): 13 s on 16 vCPUs (Intel Xeon).", "r²SCAN single point with band energies, 2 runs (14 atoms, 24 k-points): 13 s (bands at 11 k-points) and 16 s (bands at 18 k-points) on 4 vCPUs (Intel Xeon).", "r²SCAN+SOC single point with band energies (14 atoms, 24 k-points, with a search for the band edges over many further k-points): 36 s on 16 vCPUs (Intel Xeon).", "Together these used 18 vCPU-minutes."]}}